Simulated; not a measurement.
{"property": "charge levels of a point defect", "host": "polar orthorhombic HfO₂", "formula": "HfO2", "space_group": "Pca2_1", "defect": "Si on a site of Hf", "symbol": "Si_Hf", "method": "The defects' values and the gaps are calculated by DFT, and not measured. The main ones are the hybrid HSE06's, with PBE0's and r²SCAN's beside them where those were obtained. The program is the DFT code, a plane-wave PAW code, at 420 eV, with one mean-value k-point in each supercell. In every functional the cell is held at r²SCAN's lattice, and the host's sites and the distances between them are r²SCAN's. At each charge r²SCAN relaxed many starts in the small cell (sites, bonds made or broken, spins and random moves), and the best of those in the main cell. HSE06 then relaxed the best few at the charges that might be stable, with further starts where a carrier might settle on one atom. PBE0, whose gap is wider, relaxed HSE06's lowest states again. Charged cells have Kumagai and Oba's correction (Phys. Rev. B 89, 195205), by our own code, with the static permittivity. Band edges are the perfect crystal's in the same functional, a hybrid's from a coarse mesh plus r²SCAN's change to a fine one, and they aren't shifted to the measured gap. As a check of the size, r²SCAN's lowest structures were relaxed again in the large cell. There is no spin–orbit coupling, dispersion term or vibrational energy. Each run's spin is collinear and fixed. Open shells with no net spin were tried only on dangling bonds in a covalent crystal, or where some moments had turned over by themselves. Holes on separate anions were mostly tried only with parallel spins, so their net spin is undecided.", "known_error": "Against 60 measured levels of pairs, most of them in Si and none a deep one in an oxide, this method's HSE06 missed by 0.09 eV on average and by at most 0.42, so close levels or spins may be in the wrong order, and 14 of the 60 came out metastable or at or beyond a band's edge. Against 18 measured binding energies HSE06 missed by 0.21 eV on average and by at most 0.74, nearly always binding too strongly. Other functionals' values weren't checked against measurements. Levels in wide-gap oxides and nitrides are probably less sure, since they move with the share of exact exchange. The large cell moved about 95% of r²SCAN's levels and bindings by 0.09 eV or less, though it tends to move a layered host's further. Searching 61 defects again, with three times the random moves, found a lower state in HSE06 for 5 of them, by 0.2 to 0.5 eV, and at 7 of 183 stable charges.", "definitions": "Each charge has the lowest sites, shape and spin that were found for it, so a level may join states on unlike sites. Levels are thermodynamic. Stable charges, structures and unlabelled values are HSE06's. A level at or just beyond an edge is of a localised state, and may lie inside the real gap, above all where HSE06's is too narrow. Another functional's values are for the same charges, from its own valence band, and may lie outside its own gap. They're left out where no such state was obtained in it, or its lowest isn't counted. A state isn't counted if a carrier has over 30% of its weight spread on the far half of the atoms, so shallow, hydrogen-like levels are missing, and such a donor or acceptor shows as charged across the gap. Nor is one in which the host breaks down at an extreme charge, by joining its anions with more holes than the parts bring or by further atoms leaving their sites, though most that have a milder charge's shape do count, as do most pairs with v_O at +2. Such states weren't searched in full. A state's energy is its cell's less the perfect cell's, with its electrons exchanged at the valence band's top and no reservoir for its atoms. Its nearest atoms are in Å from its middle. An atom's moment is the spin in its share of the cell, which can be a neighbour's dangling bond's. A small v is a vacancy.", "notes_with_values_in_HSE06_unless_they_name_another_method": ["At charges of +5 and above the search is much less sure in this polar host. In HSE06, like defects in polar HfO₂ and Hf₀.₅Zr₀.₅O₂ differed there by up to 2 eV.", "Some of these results are doubtful; see the notes after them."], "band_gap_eV": {"HSE06": 6.08, "PBE0": 6.85, "r2SCAN": 4.94}, "stable_charges_in_HSE06": [1, 0, -1, -2], "charge_transition_levels": [{"transition": "(+1/0)", "above_valence_band_eV": {"HSE06": 0.97, "PBE0": 1.36, "r2SCAN": 0.28, "r2SCAN_in_the_large_cell": 0.29}, "below_conduction_band_in_HSE06_eV": 5.11}, {"transition": "(0/-1)", "above_valence_band_eV": {"HSE06": 4.96, "PBE0": 5.35, "r2SCAN": 4.11, "r2SCAN_in_the_large_cell": 4.12}, "below_conduction_band_in_HSE06_eV": 1.12}, {"transition": "(-1/-2)", "above_valence_band_eV": {"HSE06": 5.06, "PBE0": 5.46, "r2SCAN": 4.37, "r2SCAN_in_the_large_cell": 4.38}, "below_conduction_band_in_HSE06_eV": 1.02}], "states": [{"method": "HSE06", "charge": 1, "stable_for_fermi_levels_eV": [0.0, 0.97], "net_spin_μB": 1, "structure": "One Si lies 0.42 Å from a 7-fold site of Hf, with 6 O at 1.78 to 1.87 Å. Its largest moments, in μB, are 0.72 on O and 0.24 on O.", "energy_eV": {"HSE06": 15089.023}, "of_which_Kumagai_Oba_correction_eV": -0.157, "nearest_atoms": ["Si 0.00 0.00 0.00", "O 0.88 -1.24 -0.91", "O 1.39 0.88 0.71", "O -0.22 -1.01 1.48", "O -1.02 1.17 0.95", "O -0.53 1.12 -1.39", "O -1.33 -1.03 -0.81", "O 2.12 1.14 -1.73"], "next_state_found": {"method": "HSE06", "higher_by_eV": {"HSE06": 0.06}, "net_spin_μB": 1, "structure": "One Si lies between the sites, with 4 O at 1.61 to 1.70 Å and 1 Hf at 2.91 Å. A 7-fold site of Hf is empty, 1.29 Å from the Si. Its largest moments, in μB, are 0.73 on O and 0.24 on O."}}, {"method": "HSE06", "charge": 0, "stable_for_fermi_levels_eV": [0.97, 4.96], "net_spin_μB": 0, "structure": "One Si lies on a 7-fold site of Hf, with 6 O at 1.74 to 2.19 Å.", "energy_eV": {"HSE06": 15089.997}, "of_which_Kumagai_Oba_correction_eV": 0, "nearest_atoms": ["Si 0.00 0.00 0.00", "O 0.97 -1.23 -0.76", "O -0.35 -0.80 1.55", "O -0.51 1.19 -1.27", "O -1.52 -0.80 -0.69", "O 1.29 1.04 0.84", "O -1.16 1.49 1.12", "O 2.04 1.41 -1.60"], "next_state_found": {"method": "HSE06", "higher_by_eV": {"HSE06": 0.07}, "net_spin_μB": 0, "structure": "One Si lies 0.60 Å from a 7-fold site of Hf, with 4 O at 1.65 to 1.71 Å."}}, {"method": "HSE06", "charge": -1, "stable_for_fermi_levels_eV": [4.96, 5.06], "net_spin_μB": 1, "structure": "One Si lies 0.60 Å from a 7-fold site of Hf, with 3 O at 1.68 to 1.71 Å. Its largest moments, in μB, are 0.59 on Si.", "energy_eV": {"HSE06": 15094.962}, "of_which_Kumagai_Oba_correction_eV": 0.286, "nearest_atoms": ["Si 0.00 0.00 0.00", "O -0.98 1.17 -0.69", "O 0.32 0.49 1.59", "O 1.48 0.42 -0.74", "O 1.09 -1.95 1.22", "O -1.70 -1.55 1.19", "O 1.04 -2.11 -1.50"], "next_state_found": {"method": "HSE06", "higher_by_eV": {"HSE06": 0.27}, "net_spin_μB": 1, "structure": "One Si lies 0.50 Å from a 7-fold site of Hf, with 3 O at 1.69 to 1.77 Å. Its largest moments, in μB, are 0.57 on Si."}}, {"method": "HSE06", "charge": -2, "stable_for_fermi_levels_eV": [5.06, 6.08], "net_spin_μB": 0, "structure": "One Si lies 0.49 Å from a 7-fold site of Hf, with 3 O at 1.75 to 1.83 Å.", "energy_eV": {"HSE06": 15100.024}, "of_which_Kumagai_Oba_correction_eV": 0.733, "nearest_atoms": ["Si 0.00 0.00 0.00", "O -0.88 1.41 -0.56", "O 1.60 0.55 -0.68", "O 0.43 0.59 1.68", "O 1.18 -1.95 1.38", "O -1.70 -1.52 1.38", "O 1.22 -2.14 -1.42", "O -1.96 -1.71 -1.40"], "next_state_found": {"method": "HSE06", "higher_by_eV": {"HSE06": 0.44}, "net_spin_μB": 0, "structure": "One Si lies between the sites, with 3 O at 1.64 to 1.70 Å and 1 Hf at 2.65 Å. A 7-fold site of Hf is empty, 1.46 Å from the Si."}}], "search": {"charges_tried": [-8, -7, -6, -5, -4, -3, -2, -1, 0, 1], "r2SCAN_relaxations_in_the_small_cell": 597, "r2SCAN_relaxations_in_the_main_cell": 77, "HSE06_relaxations": 51}, "host_crystal": {"lattice": "relaxed in r²SCAN", "primitive_cell_Å": ["0.0000 5.0304 0.0000", "0.0000 0.0000 5.0591", "5.2463 0.0000 0.0000"], "atoms_Å": ["Hf 0.1704 1.1720 0.0018", "Hf 5.0759 3.8585 2.5313", "Hf 2.4527 1.1720 2.5313", "Hf 2.7936 3.8585 0.0018", "O 0.6975 2.1630 1.8247", "O 4.5489 2.8675 4.3542", "O 1.9257 2.1630 4.3542", "O 3.3206 2.8675 1.8247", "O 1.2181 4.8348 3.7957", "O 4.0283 0.1956 1.2662", "O 1.4051 4.8348 1.2662", "O 3.8412 0.1956 3.7957"], "static_permittivity_in_r2SCAN_xx_yy_zz": [19.2, 23.7, 22.0], "supercells": {"small": {"atoms": 96, "nearest_image_Å": 10.5}, "main": {"atoms": 144, "nearest_image_Å": 12.4, "matrix": [[-2, 1, -1], [1, -2, -1], [-1, -2, 1]], "k_point": [0.188, 0.187, -0.25]}, "large": {"atoms": 312, "nearest_image_Å": 16}}}, "notes_on_the_results": {"notes_with_values_in_HSE06_unless_they_name_another_method": ["In HSE06 this host's cell holds several electrons about 0.5 eV under the conduction band even around isovalent Zr, so a level within 0.7 eV of that band may be partly the host's own.", "As the cell gives it, Si_Hf would also take the charge -4, -6 and -8 within 0.7 eV of the conduction band. That isn't counted, as those electrons may be the host's own, and so may those of any level as near to that band.", "Si_Hf(-8) has a state in which atoms of the host have left their sites, which isn't counted, whether the host or a guest holds the further electrons. It would lie under the more positive charges for a Fermi level above 5.80 eV.", "Si_Hf(-7) has a state in which atoms of the host have left their sites, which isn't counted, whether the host or a guest holds the further electrons. It would lie under the more positive charges for a Fermi level above 5.89 eV.", "Si_Hf(-5) has a state in which atoms of the host have left their sites, which isn't counted, whether the host or a guest holds the further electrons. It would lie under the more positive charges for a Fermi level above 5.77 eV.", "Si_Hf(-4) has a state in which atoms of the host have left their sites, which isn't counted, whether the host or a guest holds the further electrons. It would lie under the more positive charges for a Fermi level above 5.66 eV.", "Si_Hf(-3) has a state in which atoms of the host have left their sites, which isn't counted, whether the host or a guest holds the further electrons. It would lie under the more positive charges for a Fermi level above 5.55 eV.", "In HSE06 the host traps a hole by itself, 0.30 eV from the band's edge, so a further one that a defect holds no more than 0.05 eV deeper isn't counted."]}, "run_times": ["search of many r²SCAN relaxations, four at a time, in the small cell, 10 runs (96 atoms): 2,201 to 5,439 s each on 16 vCPUs (AMD EPYC).", "r²SCAN relaxation, in the main cell, 78 runs: 77 to 844 s each on 8 vCPUs (AMD EPYC, Intel Xeon).", "HSE06 band edges, in the primitive cell (12 atoms): 27 s on 32 vCPUs (AMD EPYC).", "r²SCAN band edges, in the primitive cell, 2 runs (12 atoms): 8 to 29 s each on 32 vCPUs (AMD EPYC).", "HSE06 relaxation, in the main cell, 52 runs: 7 to 29 s each on one H100.", "r²SCAN relaxation, in the large cell, 11 runs: 5 to 33 s each on one H100.", "PBE0 relaxation, in the main cell, 11 runs: 6 to 16 s each on one H100.", "PBE0 band edges, in the primitive cell (12 atoms): 25 s on 32 vCPUs (AMD EPYC)."]}